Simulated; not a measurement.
{"formula": "BaEu2CoO5", "space_group": "Immm", "property": "plasma frequency and Fermi velocity", "method": {"name": "r²SCAN+U (U = 2.3 eV on Co)", "program": "The DFT code and BoltzTraP2 26.3.1", "known_error": "In our tests on 28 metals, its plasma frequencies missed the measured ones by 13% in the median and were mostly too high, most of all in the magnets Fe and FeSn, at 1.7 and 2.6 times the measured."}, "notes": ["BoltzTraP2 interpolated the bands from 5503 irreducible k-points. The sums over the Fermi surface are at 300 K, without spin–orbit coupling. The plasma frequency is Drude's, unscreened. All electrons are taken to have one mean free path λ, which isn't calculated. Correlations that make electrons heavier are left out.", "These figures depend on the U, and this method can leave a real Mott insulator metallic.", "These are the figures of the magnetic order that is given, and can change much with that order.", "The remaining notes are on the crystal's structure and ground state.", "r²SCAN can make the volume of a compound of divalent Eu 5% too small. It also binds trivalent Eu too weakly, by about 0.6 eV for each Eu atom beyond its usual error, in our test against measurement.", "r²SCAN+U can choose the wrong magnetic order, or give one to a crystal that really has none."], "caution": "Some of these results are doubtful; see the notes after them.", "values": {"plasma_frequency_eV": 0.79, "rms_fermi_velocity_1e5_m_per_s": 0.91, "resistivity_times_mean_free_path_1e-16_ohm_m2": 91.0, "lowest_plasma_frequency_eV": 0.55, "highest_plasma_frequency_eV": 1.01, "resistivity_times_mean_free_path_along_best_axis_1e-16_ohm_m2": 70.4, "resistivity_times_mean_free_path_along_worst_axis_1e-16_ohm_m2": 135, "spin_polarisation_of_current_percent": 100}, "structure": {"cell": {"a": 3.778, "b": 5.888, "c": 11.607}, "sites": [["Ba", "2a", 0, 0, 0], ["Eu", "4j", 0.5, 0, 0.295], ["Co", "2c", 0.5, 0.5, 0], ["O", "2d", 0.5, 0, 0.5], ["O", "8l", 0, 0.2405, 0.3568]], "relaxed_in": "r²SCAN+U (U = 2.3 eV on Co)", "starting_structure": "a calculated one from the Materials Project"}, "ground_state": {"method": "r²SCAN+U", "program": "dft", "energy_above_hull_meV_per_atom": 0, "magnetic_order": "ferromagnetic", "kind_of_order_is_decided_in_this_method": false}, "notes_on_the_results": {"notes": ["The plasma frequency is 1.01 eV along a, 0.73 along c and 0.55 along b, with a root mean square of 0.79.", "The resistivity times λ is 70.4 × 10⁻¹⁶ Ω m² along c, 88.0 along a and 135 along b, with a harmonic mean of 91.0.", "The mean plasma frequency is 0.79 eV for the majority spin and 0.00 eV for the minority spin, which add in squares. In these sums the two spins have 0.41 and 0.00 states per eV and atom. With one relaxation time, the current's spin polarisation is 100%, in favour of the majority spin.", "r²SCAN+U puts europium's filled 4f states too high, so the real crystal may be a semiconductor, with no Fermi surface.", "The remaining notes are on the crystal's structure and ground state.", "Its Eu has a moment of about 6 μB, which marks it as trivalent, or nearly so. The real trivalent ion has no moment in its ground state, since its orbital moment, which is left out here, cancels its spin. r²SCAN+U also puts its one empty majority-spin 4f level at or just above the Fermi level, which closes any real gap or makes it far too narrow.", "The magnetic order is undecided, since the lowest states are too close to rank with confidence.", "r²SCAN puts europium's filled 4f states too high, which often closes a gap, and then makes its magnetic order unreliable. In that functional the crystal's electrons nearly fill whole bands, so the real one may well be a semiconductor."]}, "run_times": {"this_property": ["r²SCAN+U single point with band energies, 21 runs (9 atoms, 648 k-points, spin-polarised): from 20 s (bands at 249 k-points) to 37 s (bands at 355 k-points) on 16 vCPUs (AMD EPYC), summing to 11 min.", "BoltzTraP2, band interpolation and Boltzmann transport, 4 runs (9 atoms, 5 bands): from 4 s (110 irreducible k-points) to 21 s (1,737 irreducible k-points) on 4 vCPUs (AMD EPYC), summing to 34 s.", "BoltzTraP2, band interpolation and Boltzmann transport (9 atoms, 5 bands, 5,503 irreducible k-points): 1.7 min on 32 vCPUs (Intel Xeon).", "Together these used 3.8 vCPU-hours."]}}